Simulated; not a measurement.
{"property": "adsorption energy", "adsorbate": "EtSH", "adsorbate_name": "ethanethiol", "adsorbate_formula": "C2H6S", "surface": "a free monolayer of WSe₂", "series": ["Adsorption of EtSH on layered materials, changing the material"], "definition": "The energy of the slab with one adsorbate, less those of the relaxed clean slab and the free adsorbate, so that a negative one means binding. It has no zero-point, thermal or spin–orbit term.", "method": "Plane-wave PAW DFT, with a dipole correction and Gaussian smearing of 0.01 eV, extrapolated to none. r²SCAN+rVV10 relaxed the slabs at a cutoff of 570 eV with a shifted 2×2 mesh. rev-vdW-DF2, RPBE-D3, HSE06-D3 and ωB97M-V are self-consistent single points on those structures, at 510 eV (570 for ωB97M-V). D3 is the dftd3 library's, with zero damping for RPBE and Becke–Johnson damping for HSE06. The free adsorbate is in a box, at Γ, relaxed from a conformer that the learned potential OrbMol chose. The DFT code's cutoffs are the middle of a smooth edge, and its single points have its search for lower electronic states. The slab's runs have no spin, and that with the adsorbate was tested for a magnetic state.", "slab": "The sheet has the bulk crystal's lattice, and one atom is held so that it can't drift. Its cell has 32 Se and 16 W, and one adsorbate on one side, which is 0.66 per nm².", "search": "The learned potential PET-MAD with D3 proposed poses from 80 starts and 48 further moves. DFT took a few steps in 10 trials, and went on to relax 4. The search was for the whole molecule, and didn't look for its reactions, whose products may lie much lower. Starts were put in contact, so a barrier may lie between the gas and a structure here.", "known_errors": "Against 9 measured energies of hydrocarbons, N₂ and CO on graphite or graphene, r²SCAN+rVV10 passed our check. It missed them by 0.01 eV on average (3% of their mean), and changes between like cases by 0.02 eV (7%). The other methods' errors in the energies were 6% in rev-vdW-DF2 and 6% in RPBE-D3. None of those adsorbates had S, so this case counts as unchecked. In 76 adsorptions of molecules on silicon and, less often, its oxide and nitride, mostly weak ones, the mean differences from our values corrected to CCSD(T) were 8% (0.05 eV) for r²SCAN+rVV10, 10% for rev-vdW-DF2, 12% for ωB97M-V, 15% for RPBE-D3 and 17% for HSE06-D3. In 70 random cases, two searches that were at least as thorough as this one differed by over 0.05 eV in five (by up to 1.2 eV, or about 50%), and in a sixth only one of them found a minimum with the molecule whole. So a lower structure is missed in a few per cent or more. In 25 cases, 1.3 to 2 times the area moved the energy by 0.02 eV on average (1%), and 0.19 at most. In 27 cases on nine crystalline faces, a slab half as thick again moved it by 0.01 eV on average (1%) and 0.08 at most, but on rutile TiO₂(110) the thickness moved it by up to 0.3 eV (12%).", "adsorption_energy_eV": {"r²SCAN+rVV10": -0.33, "rev-vdW-DF2": -0.31, "RPBE-D3": -0.4, "HSE06-D3": -0.51, "ωB97M-V": -0.39}, "agreement": "The 5 functionals agree on the sign. They span 0.20 eV, or 61% of r²SCAN+rVV10's value.", "in_r²SCAN+rVV10": {"geometry": {"about": "A bond here is a distance within 0.4 Å of the sum of two covalent radii, or 0.3 Å with H.", "binding": "No atom of it is within bonding distance of the surface, and it has no ordinary hydrogen bond.", "pair_that_comes_nearest_to_a_bond_ang": {"adsorbate H to surface Se": 2.95}, "height_of_its_lowest_C_over_the_outermost_Se_ang": 3.31, "largest_move_in_the_slab_but_for_H_ang": {"Se": 0.01}, "shortest_distance_to_its_periodic_images_ang": 9.48}, "parts_of_the_energy_eV": {"straining_the_slab": 0.0, "straining_the_adsorbate": 0.0, "joining_the_two_in_those_shapes": -0.33}, "rVV10's_term_within_the_whole_eV": -0.23, "bader_charges_e": {"net_on_the_adsorbate's_atoms": -0.01}, "dipole_of_the_free_adsorbate_debye": 1.72, "shift_of_the_vacuum_level_on_adsorption_eV": 0.06, "structure": {"about": "In Å, from the slab's nearest atom, with z along the outward normal.", "cell_ang": [[13.2, 0.0, 0.0], [-6.6, 11.431, 0.0], [0.0, 0.0, 24.0]], "adsorbate": ["C 2.16 -0.62 3.67", "C 1.99 0.84 3.31", "S 3.51 1.83 3.46", "H 1.21 -1.15 3.57", "H 2.88 -1.10 3.00", "H 2.52 -0.74 4.69", "H 1.59 0.96 2.30", "H 1.28 1.33 3.99", "H 4.26 1.06 2.66"], "nearest_atoms_of_the_slab": ["Se 0.00 0.00 0.00", "Se 1.65 2.86 0.00", "Se 3.30 0.00 -0.01", "Se 4.96 2.86 0.00", "Se 1.65 -2.86 0.00", "Se 6.60 0.00 0.00", "W 1.65 0.96 -1.66", "Se 4.95 -2.85 0.00", "W 4.95 0.96 -1.67", "Se -1.65 2.86 0.00"]}}, "orbital_levels_from_the_vacuum_eV": {"about": "A thin slab's edges differ from a thick crystal's, and may be those of either face. An empty level within 1.2 eV of the vacuum is left out.", "r²SCAN+rVV10": {"clean_slab_over_the_whole_zone": {"highest_filled": -5.35, "lowest_empty": -3.65}, "free_adsorbate": {"highest_filled": -5.78}, "clean_slab_on_the_mesh": {"highest_filled": -5.4, "lowest_empty": -3.58}, "with_the_adsorbate_on_the_mesh": {"highest_filled": -5.46, "lowest_empty": -3.63, "shares_of_those_on_the_adsorbate": [0.01, 0.0]}}, "HSE06": {"clean_slab_over_the_whole_zone": {"highest_filled": -5.48, "lowest_empty": -3.44}, "free_adsorbate": {"highest_filled": -6.4}, "clean_slab_on_the_mesh": {"highest_filled": -5.54, "lowest_empty": -3.36}, "with_the_adsorbate_on_the_mesh": {"highest_filled": -5.61, "lowest_empty": -3.43, "shares_of_those_on_the_adsorbate": [0.0, 0.0]}}}, "runs_below": "They are those on the slab with its adsorbate, and any that ran out of memory. The references' had like inputs, and are left out with their warnings. The first steps were stopped after six on purpose, which the DFT code can call a failure.", "run_times": ["search for poses with the learned potential PET-MAD-S 1.6.0 and D3 (57 atoms): 543 s on 16 vCPUs (AMD EPYC).", "r²SCAN+rVV10 first steps from several poses in the DFT code, 3 runs (57 atoms): 612 to 1,079 s each on 8 vCPUs (AMD EPYC).", "r²SCAN+rVV10 relaxation, 4 runs (57 atoms): 78 to 163 s each on 8 vCPUs (AMD EPYC, Intel Xeon).", "r²SCAN+rVV10 single point, 2 runs (57 atoms): 567 to 662 s each on 16 vCPUs (AMD EPYC).", "rev-vdW-DF2 and RPBE single points (57 atoms): 103 s on 8 vCPUs (AMD EPYC).", "HSE06 single point (57 atoms): 30 s on one H100.", "ωB97M-V single point (57 atoms): 61 s on one H100."]}